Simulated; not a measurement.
{"guest": "Ru", "face": "CoSi₂(110)", "about": "Ru in place of Co, from the face inwards. That bears on whether it gathers at the face of a growing film of CoSi2, or is buried in it. The face was cut from the crystal with a = 5.35 Å, with Co and Si outermost.", "method": "Plane-wave PAW DFT in VASP 6.6.1, with its usual datasets at 450 eV. rev-vdW-DF2 made the structures, from the proposals of the learned potential PET-MAD. RPBE, BEEF-vdW and r²SCAN+rVV10 are single points on those, with all lengths scaled to each one's own lattice. The face is an ideal one, in a small cell with no other defect, and energies are electronic unless they say otherwise. The slab is Co24Si48, 9.5 Å thick with its lowest 24 atoms held, in a cell of 0.81 nm² by 23 Å. Its k-mesh is 2×2 shifted for structures and 4×4 shifted for energies, which are extrapolated from a Gaussian smearing of 0.2 eV, and have a dipole correction. The slab's runs have no spin, and each state was tested for a magnet from one start in rev-vdW-DF2. Against rev-vdW-DF2's, lengths are +0.7% in RPBE, +0.2% in BEEF-vdW, -0.7% in r²SCAN+rVV10. The guest is counted from solid Ru, and the atom that it replaces from ferromagnetic solid Co, which needn't be in equilibrium with this compound.", "search": "One Co atom was replaced in each of 3 of its planes. At each site, PET-MAD relaxed 32 starts up to 1.5 Å off the site, and DFT the lowest one or two that stayed within 2.4 Å of it and left the other atoms on theirs. Any structure in which whole planes of the film had slid was set aside, even if lower, since these values are for the unfaulted film. The guest may be lower between the atoms, on top of the face, or where a neighbour has filled the site, none of which is sought here, and nor is any barrier.", "known_errors": ["Our check against measurements, mostly quoted ones, had only lone atoms in pure metals, with no halogen and only two on a lattice site. It added the interstitials' zero-point energies. For the deepest H's energy against the enthalpy of solution in the bulk, in 14 cases (H), rev-vdW-DF2 was off by a mean 0.11 eV (24% of their mean size), and by 21% in the changes between them, which met our mark. The first figure is 42% in RPBE, 52% in BEEF-vdW and 23% in r²SCAN+rVV10. For the face's state against the deepest, beside the enthalpy of segregation, in 15 cases (C, S, Si and H), rev-vdW-DF2 was off by a mean 0.29 eV (23% of their mean size), and by 56% in the changes between them, which missed our mark. The first figure is 25% in RPBE, 25% in BEEF-vdW and 30% in r²SCAN+rVV10. Those on a lattice site were off by 0.70 eV (50%) and 0.75 eV (79%), against measurements that we had marked beforehand as weak.", "In random samples, the differences between a case's states and tops moved by a mean 0.01 eV (1% of their mean size) and at most 0.10 eV, in 174 cases, with two more k-points each way in rev-vdW-DF2. Lone atoms' formation energies then moved by a mean 0.01 eV (1% of their mean size) and at most 0.14 eV, in 171 cases. The Bader charges' grid wasn't tested.", "Our DFT code, a second code with its own datasets, differed on the energies between states and tops by a mean 0.02 eV (1% of their mean size) and at most 0.14 eV, in 122 cases, and in r²SCAN+rVV10 by a mean 0.02 eV (1% of their mean size) and at most 0.15 eV, in 122 cases. It didn't repeat the formation energies.", "On lattice sites, a larger slab moved those differences in rev-vdW-DF2 by a mean 0.11 eV (13% of their mean size) and at most 0.53 eV, in 18 cases, and the formation energies by a mean 0.09 eV (5% of their mean size) and at most 0.59 eV, in 20 cases.", "Between the atoms, a larger slab moved those differences in rev-vdW-DF2 by a mean 0.08 eV (4% of their mean size) and at most 0.37 eV, in 9 cases, and the formation energies by a mean 0.05 eV (4% of their mean size) and at most 0.20 eV, in 9 cases.", "With three times the starts, on the same potential, 1 of 119 states and 1 of 15 tops were new or over 0.05 eV lower."], "sites": [{"site_under_the_outermost_atoms_Å": 0.0, "the_guest_lies": "in the site", "formation_energy_eV": {"rev-vdW-DF2": 0.03, "RPBE": -0.12, "BEEF-vdW": -0.12, "r²SCAN+rVV10": -0.28, "range": "0.31 eV, 225% of their mean size", "signs": "too near zero to tell"}, "energy_over_that_at_3.8_Å_eV": {"rev-vdW-DF2": -0.83, "RPBE": -0.83, "BEEF-vdW": -0.89, "r²SCAN+rVV10": -0.99, "range": "0.16 eV, 18% of their mean size", "signs": "agree"}, "in_rev-vdW-DF2": {"move_off_the_site_Å": 0.2, "height_over_the_clean_face's_outermost_atoms_Å": 0.2, "nearest_neighbours_Å": {"Si": [2.41, 2.42, 2.42, 2.42, 2.43, 2.43]}, "bader_charge_e": -1.07, "largest_move_of_a_film_atom_Å": 0.1, "it_and_its_neighbours_Å": "Ru 0.00 0.00 0.20; Si -2.40 -0.03 -0.03; Si 2.40 0.01 -0.04; Si 0.79 -2.27 -0.03; Si -0.77 2.28 -0.03; Si -0.76 -1.08 -1.85; Si 0.77 1.08 -1.85"}}, {"site_under_the_outermost_atoms_Å": 1.9, "the_guest_lies": "in the site", "formation_energy_eV": {"rev-vdW-DF2": 0.83, "RPBE": 0.66, "BEEF-vdW": 0.72, "r²SCAN+rVV10": 0.69, "range": "0.17 eV, 23% of their mean size", "signs": "agree"}, "energy_over_that_at_3.8_Å_eV": {"rev-vdW-DF2": -0.03, "RPBE": -0.05, "BEEF-vdW": -0.05, "r²SCAN+rVV10": -0.02, "range": "0.03 eV, of values near zero", "signs": "too near zero to tell"}, "in_rev-vdW-DF2": {"move_off_the_site_Å": 0.12, "height_over_the_clean_face's_outermost_atoms_Å": -1.81, "nearest_neighbours_Å": {"Si": [2.38, 2.38, 2.43, 2.43, 2.43, 2.43, 2.44, 2.44]}, "bader_charge_e": -1.53, "largest_move_of_a_film_atom_Å": 0.23, "it_and_its_neighbours_Å": "Ru 0.00 0.00 -1.81; Si -0.91 -1.28 -0.03; Si 0.91 1.29 -0.03; Si 0.80 -2.29 -1.84; Si -0.80 2.29 -1.84; Si -2.43 -0.01 -1.84; Si 2.43 0.01 -1.84; Si 0.79 1.11 -3.83; Si -0.79 -1.11 -3.83"}}, {"site_under_the_outermost_atoms_Å": 3.8, "the_guest_lies": "in the site", "formation_energy_eV": {"rev-vdW-DF2": 0.86, "RPBE": 0.71, "BEEF-vdW": 0.77, "r²SCAN+rVV10": 0.71, "range": "0.15 eV, 20% of their mean size", "signs": "agree"}, "in_rev-vdW-DF2": {"move_off_the_site_Å": 0.01, "height_over_the_clean_face's_outermost_atoms_Å": -3.8, "nearest_neighbours_Å": {"Si": [2.41, 2.41, 2.41, 2.41, 2.41, 2.41, 2.45, 2.45]}, "bader_charge_e": -1.53, "largest_move_of_a_film_atom_Å": 0.12, "it_and_its_neighbours_Å": "Ru 0.00 0.00 -3.80; Si -0.81 2.27 -3.78; Si 2.41 -0.01 -3.78; Si -2.41 0.00 -3.78; Si 0.81 -2.27 -3.78; Si -0.81 -1.16 -5.75; Si 0.82 1.15 -5.76; Si 0.78 1.10 -1.76; Si -0.78 -1.11 -1.76"}}], "doubts": ["Some of these results are doubtful; see the notes after them."], "notes_on_the_results": {"doubts": ["The state at 1.9 Å isn't the lowest that was found. A structure with the guest over 2.4 Å from the site lies 0.19 eV lower, in rev-vdW-DF2 on the structures' mesh, and such structures weren't sought for themselves."]}, "run_times": ["rev-vdW-DF2 single points on a crystal at several volumes in VASP, 3 runs (2 to 3 atoms): 370 to 432 s each on 16 vCPUs (AMD EPYC).", "RPBE single points on a crystal at several volumes in VASP, 3 runs (2 to 3 atoms): 37 to 76 s each on 16 vCPUs (AMD EPYC).", "BEEF-vdW single points on a crystal at several volumes in VASP, 3 runs (2 to 3 atoms): 384 to 445 s each on 16 vCPUs (AMD EPYC).", "r²SCAN+rVV10 single points on a crystal at several volumes in VASP, 3 runs (2 to 3 atoms): 132 to 214 s each on 16 vCPUs (AMD EPYC).", "a search with the learned potential PET-MAD, 4 runs (72 atoms): 59 to 70 s each on 16 vCPUs (AMD EPYC, Intel Xeon).", "rev-vdW-DF2 relaxation of a slab in VASP, with the learned potential PET-MAD choosing the steps, 9 runs (72 atoms): 361 to 1,159 s each on 16 vCPUs (AMD EPYC, Intel Xeon).", "rev-vdW-DF2 single point on a slab in VASP, with Bader's charges by critic2, 4 runs (72 atoms): 429 to 728 s each on 16 vCPUs (AMD EPYC, Intel Xeon).", "RPBE, BEEF-vdW and r²SCAN+rVV10 single points on a slab in VASP, 4 runs (72 atoms): 1,984 to 3,624 s each on 16 vCPUs (AMD EPYC, Intel Xeon).", "rev-vdW-DF2 test for spin in VASP, 4 runs (72 atoms): 628 to 1,066 s each on 16 vCPUs (AMD EPYC, Intel Xeon)."]}